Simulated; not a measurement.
{"material": "amorphous SiO₂/largely crystalline HfO₂ with an oxide layer of 75% Nd and 25% Sm", "family": "dipole layers between amorphous silica and largely crystalline hafnia", "design": {"dopant": "Sm", "codopant": "Nd", "share": 75}, "added_cations_1e14_per_cm2": {"Nd": 5.44, "Sm": 1.81}, "method": "Learned potentials made this structure. NEP89 quenched the two films, and PET-MAD relaxed them, and then, with every mass set to 25 u, melted the middle of the stack at 5000 K, held it at 3200 K for 4.5 ps, cooled it to 1400 K in 9 ps and then to 100 K, and relaxed it. r²SCAN in our DFT code at 500 eV (PAW, Γ point, dipole correction) then relaxed it for up to 12 steps, towards 0.12 eV/Å. Atoms tagged 0 stayed where the potentials put them, and those tagged 2 moved as one body. The undoped stacks' and crystalline oxides' values were calculated beforehand in our DFT code, with the same PAW files. A threshold shift is the vacuum step of a blank, which is the same stack with a layer of HfO₂, less this stack's. The learned potential is poor for open 4f shells, so it melted La in place of Nd, and only the DFT relaxation tells the two apart. There Nd is trivalent, with its 4f electrons held in the core, so their levels are left out of the gap. The learned potential is poor for open 4f shells, so it melted Y in place of Sm, and only the DFT relaxation tells the two apart. There Sm is trivalent, with its 4f electrons held in the core, so their levels are left out of the gap.", "check_against_measurements": "This method missed its check: for six elements, differences between mean shifts were 0.32 V off, where 0.25 was allowed and predicting no change gives 0.44. That supports a large change's direction, and not its size. The other quantities are unchecked. No measured shift was compared for Nd. No measured shift was compared for Sm.", "limits": "There is no silicon channel, gate metal or fixed charge, and the layer was put at the interface by hand. The potentials have no explicit long-range electrostatics. PET-MAD's energies favour large dipoles more than r²SCAN's do, so it probably exaggerates differences between layers. The slab's free faces can set its gap. The melt's height is fixed by an assumed volume for each oxide, which the added thickness mostly repeats.", "note": "This is one small glass. Its step scatters from glass to glass by 0.6 to 1.2 V, depending on the layer, so only the mean of many is a prediction. A state's shares are as our DFT code divides it among the atoms, and another division would give other shares.", "caution": "Some of these results are doubtful; see the notes after them.", "zero_of_the_shifts": "The blank only adds HfO₂ to HfO₂, which should shift nothing, yet its vacuum step lies 0.26 ± 0.05 V from that of the stack with no layer, for an unknown cause. So the zero of these shifts is unsure by about that much, and those from the blank were mostly more negative than the measured ones.", "threshold_shift_of_all_cells_V": {"mean": -0.48, "standard_error": 0.07, "cells": 128, "mean_from_the_stack_with_no_layer": -0.215}, "r2SCAN": {"vacuum_step_hafnia_less_silica_eV": 0.522, "slab_gap_eV": 3.328, "highest_filled_state_shares": {"Si": 0.0, "O": 0.96, "Hf": 0.04, "Nd": 0.0, "Sm": 0.0}, "lowest_empty_state_shares": {"Si": 0.37, "O": 0.62, "Hf": 0.0, "Nd": 0.01, "Sm": 0.0}, "threshold_shift_V": -1.918, "largest_force_left_eV_per_angstrom": 0.077, "dopants": {"Nd": {"effective_coordination_number": 5.36, "oxygen_bond_angstrom": 2.382, "share_of_its_oxygens_on_Si": 0.38, "share_of_its_oxygens_on_Hf": 0.58}, "Sm": {"effective_coordination_number": 4.67, "oxygen_bond_angstrom": 2.279, "share_of_its_oxygens_on_Si": 0.5, "share_of_its_oxygens_on_Hf": 0.4}}, "Si_O_Si_bridges": 42, "oxygens_on_one_Si": 11, "O_O_bonds": 0}, "structure_from_the_learned_potentials": {"cell_angstrom": [10.5, 10.5, 29.0], "elements": "Si O O Si O O O O O O O O O O Si O O O O Si O Si O Si O O O Si O O Si O Si Si O O O O O Si O O Si Si Si Si Si O O O O O O Si Si O O O Si Si Si Si O O O O O O Si Si O O O O Hf O O Hf Hf O O Hf O O O O O Hf Hf O O Hf Hf O O Hf O O O O O Hf O O O Hf Hf Hf O O Hf O O O Hf O O O O O O O O Hf O Hf Hf Hf Hf O O O O O O O O Hf Hf Hf Hf O O O O O Nd Nd Nd O Nd O O O O Sm Nd O O O Sm Nd O O", "tags": "10011111001101001000000010101101100110010001010000011001001111001111100122122122222111111222112121112121222112121222112211221121211122121222111111111111111111111111", "positions_angstrom": [[4.632, 5.338, 9.462], [6.033, 1.217, 6.113], [3.886, 8.082, 8.429], [3.42, 2.976, 13.713], [1.339, 0.177, 11.348], [2.9, 6.92, 13.949], [0.006, 0.68, 9.083], [5.458, 5.151, 10.738], [4.447, 2.524, 7.84], [1.002, 2.716, 5.076], [2.517, 2.074, 12.688], [9.018, 0.442, 12.82], [8.086, 0.843, 7.799], [1.569, 7.548, 9.578], [3.244, 1.565, 8.369], [6.092, 9.52, 7.645], [1.645, 5.954, 11.615], [9.304, 9.105, 7.848], [6.905, 5.936, 5.842], [1.547, 9.244, 5.68], [5.449, 5.414, 8.092], [9.769, 4.477, 8.309], [0.288, 3.91, 7.208], [2.596, 6.413, 5.803], [6.5, 0.098, 12.094], [10.462, 9.365, 5.401], [8.421, 10.098, 10.232], [6.982, 0.121, 6.815], [5.594, 3.026, 16.6], [3.046, 5.315, 9.493], [2.14, 1.703, 5.691], [7.877, 1.998, 11.012], [2.215, 5.758, 13.114], [4.805, 9.402, 8.616], [7.857, 9.764, 5.747], [8.908, 3.475, 9.202], [0.906, 5.304, 14.037], [8.753, 5.523, 7.618], [1.642, 5.239, 5.205], [2.395, 0.447, 12.576], [5.622, 3.816, 5.94], [9.032, 7.354, 5.784], [8.516, 5.862, 6.054], [7.994, 0.468, 11.582], [4.952, 2.414, 6.289], [0.954, 1.304, 10.255], [9.152, 8.893, 6.212], [4.192, 6.049, 5.783], [2.104, 0.169, 5.139], [2.278, 7.878, 5.098], [9.487, 4.816, 5.194], [2.436, 1.859, 9.743], [0.237, 6.435, 16.304], [5.515, 5.344, 6.456], [2.284, 7.912, 8.18], [5.232, 9.39, 10.169], [2.138, 6.531, 7.358], [2.01, 1.713, 7.327], [9.08, 10.44, 8.78], [10.202, 6.336, 14.774], [1.581, 5.968, 10.019], [9.049, 3.105, 10.785], [3.814, 0.082, 8.207], [1.738, 9.137, 7.283], [0.312, 5.205, 9.395], [0.075, 2.482, 10.975], [3.268, 4.509, 13.122], [3.843, 10.355, 12.195], [5.234, 9.598, 11.808], [0.465, 4.179, 5.618], [3.65, 2.209, 5.341], [5.392, 8.322, 12.728], [7.292, 10.087, 23.858], [2.044, 3.076, 23.875], [7.482, 8.195, 19.718], [2.044, 10.08, 23.863], [4.487, 6.572, 23.924], [1.964, 8.325, 19.782], [5.916, 3.076, 22.383], [9.731, 3.079, 23.921], [7.291, 3.083, 23.851], [0.671, 10.081, 22.391], [9.733, 6.583, 23.915], [1.004, 4.856, 18.246], [8.854, 4.845, 18.07], [8.649, 9.879, 19.652], [3.468, 3.103, 20.119], [4.985, 2.992, 18.546], [7.609, 4.789, 19.814], [2.044, 6.583, 23.873], [4.488, 3.07, 23.919], [0.673, 3.082, 22.4], [2.292, 4.777, 19.829], [9.156, 1.271, 18.154], [10.057, 4.83, 22.106], [5.105, 10.015, 18.293], [2.08, 8.328, 21.911], [1.28, 10.195, 20.269], [6.112, 10.033, 20.203], [3.826, 1.205, 18.471], [7.328, 8.33, 21.906], [10.085, 6.551, 18.439], [10.055, 8.332, 22.1], [0.836, 6.519, 20.231], [2.083, 4.833, 21.918], [8.586, 8.331, 23.488], [3.336, 1.323, 23.496], [7.72, 1.225, 19.729], [3.304, 6.602, 19.816], [7.33, 4.838, 21.902], [2.207, 1.519, 19.799], [4.487, 10.073, 23.922], [8.692, 6.532, 20.013], [9.733, 10.081, 23.914], [8.583, 1.331, 23.485], [7.327, 1.331, 21.9], [1.348, 1.877, 18.02], [6.124, 6.579, 20.285], [10.056, 1.334, 22.101], [4.8, 1.324, 22.1], [3.438, 9.037, 18.698], [6.183, 4.949, 18.345], [4.805, 4.827, 22.108], [3.336, 8.322, 23.497], [8.708, 3.055, 19.848], [4.819, 6.521, 18.529], [8.583, 4.83, 23.488], [9.521, 9.798, 17.618], [5.918, 10.076, 22.389], [0.888, 3.096, 20.237], [6.207, 3.036, 20.181], [0.574, 8.354, 18.366], [2.08, 1.335, 21.912], [4.804, 8.324, 22.106], [8.616, 7.929, 17.892], [7.293, 6.582, 23.867], [0.534, 10.126, 16.333], [0.674, 6.581, 22.396], [5.922, 6.577, 22.394], [3.339, 4.824, 23.502], [10.155, 3.059, 18.224], [6.002, 5.781, 14.474], [6.033, 8.181, 18.224], [3.663, 4.617, 18.193], [2.673, 2.925, 15.161], [7.644, 2.996, 14.487], [6.436, 4.309, 12.812], [2.365, 5.132, 16.294], [7.267, 4.723, 16.179], [4.123, 6.723, 16.648], [9.884, 3.19, 14.034], [10.111, 3.191, 16.216], [8.938, 5.368, 14.608], [4.809, 10.117, 16.237], [6.437, 1.17, 18.168], [4.819, 7.565, 14.687], [2.472, 0.727, 16.279], [10.123, 7.702, 13.985], [4.967, 2.578, 13.695], [1.752, 10.441, 13.958], [10.066, 9.752, 14.382], [6.535, 1.188, 15.499], [8.414, 10.109, 15.919], [8.805, 4.18, 11.929]]}, "structure_after_r2SCAN": {"cell_angstrom": [10.5, 10.5, 29.0], "elements": "Si O O Si O O O O O O O O O O Si O O O O Si O Si O Si O O O Si O O Si O Si Si O O O O O Si O O Si Si Si Si Si O O O O O O Si Si O O O Si Si Si Si O O O O O O Si Si O O O O Hf O O Hf Hf O O Hf O O O O O Hf Hf O O Hf Hf O O Hf O O O O O Hf O O O Hf Hf Hf O O Hf O O O Hf O O O O O O O O Hf O Hf Hf Hf Hf O O O O O O O O Hf Hf Hf Hf O O O O O Nd Nd Nd O Nd O O O O Sm Nd O O O Sm Nd O O", "tags": "10011111001101001000000010101101100110010001010000011001001111001111100122122122222111111222112121112121222112121222112211221121211122121222111111111111111111111111", "positions_angstrom": [[4.618, 5.036, 9.41], [6.033, 1.217, 6.113], [3.886, 8.082, 8.429], [3.46, 2.727, 13.579], [1.344, 0.053, 11.209], [2.872, 6.659, 13.925], [-0.0, 0.691, 9.018], [5.409, 4.545, 10.62], [4.447, 2.524, 7.84], [1.002, 2.716, 5.076], [2.441, 1.912, 12.581], [9.101, 0.446, 12.736], [8.086, 0.843, 7.799], [1.586, 7.503, 9.574], [3.244, 1.565, 8.369], [6.092, 9.52, 7.645], [1.728, 5.822, 11.555], [9.304, 9.105, 7.848], [6.905, 5.936, 5.842], [1.547, 9.244, 5.68], [5.449, 5.414, 8.092], [9.769, 4.477, 8.309], [0.288, 3.91, 7.208], [2.596, 6.413, 5.803], [6.591, -0.109, 12.145], [10.462, 9.365, 5.401], [8.47, 10.003, 10.213], [6.982, 0.121, 6.815], [5.673, 2.553, 16.359], [3.047, 5.232, 9.411], [2.14, 1.703, 5.691], [7.827, 1.862, 10.884], [2.254, 5.506, 13.044], [4.805, 9.402, 8.616], [7.857, 9.764, 5.747], [8.903, 3.416, 9.123], [0.939, 4.905, 13.863], [8.753, 5.523, 7.618], [1.642, 5.239, 5.205], [2.429, 0.287, 12.426], [5.622, 3.816, 5.94], [9.032, 7.354, 5.784], [8.516, 5.862, 6.054], [8.021, 0.376, 11.549], [4.952, 2.414, 6.289], [0.943, 1.268, 10.218], [9.152, 8.893, 6.212], [4.192, 6.049, 5.783], [2.104, 0.169, 5.139], [2.278, 7.878, 5.098], [9.487, 4.816, 5.194], [2.416, 1.871, 9.725], [0.311, 6.043, 16.094], [5.515, 5.344, 6.456], [2.284, 7.912, 8.18], [5.351, 9.371, 10.112], [2.138, 6.531, 7.358], [2.01, 1.713, 7.327], [9.082, 10.431, 8.77], [10.234, 5.933, 14.586], [1.609, 5.91, 9.978], [8.979, 3.006, 10.694], [3.814, 0.082, 8.207], [1.738, 9.137, 7.283], [0.299, 5.189, 9.388], [0.016, 2.403, 10.952], [3.343, 4.285, 13.042], [3.898, 10.302, 12.002], [5.273, 9.473, 11.749], [0.465, 4.179, 5.618], [3.65, 2.209, 5.341], [5.315, 8.141, 12.582], [7.34, 9.59, 23.575], [2.092, 2.579, 23.592], [7.517, 7.705, 19.43], [2.093, 9.584, 23.58], [4.536, 6.076, 23.642], [2.011, 7.846, 19.519], [5.965, 2.58, 22.101], [9.78, 2.583, 23.638], [7.34, 2.587, 23.569], [0.72, 9.585, 22.109], [9.782, 6.086, 23.632], [1.038, 4.376, 17.968], [8.89, 4.37, 17.779], [8.685, 9.38, 19.403], [3.52, 2.605, 19.846], [5.02, 2.524, 18.283], [7.657, 4.301, 19.539], [2.092, 6.086, 23.591], [4.536, 2.574, 23.636], [0.722, 2.586, 22.118], [2.325, 4.28, 19.559], [9.261, 0.768, 17.949], [10.105, 4.334, 21.823], [5.165, 9.531, 18.023], [2.128, 7.832, 21.629], [1.308, 9.714, 19.984], [6.146, 9.543, 19.902], [3.887, 0.722, 18.167], [7.377, 7.834, 21.624], [10.124, 6.07, 18.191], [10.103, 7.836, 21.817], [0.876, 6.016, 19.95], [2.132, 4.337, 21.636], [8.635, 7.835, 23.206], [3.384, 0.827, 23.214], [7.777, 0.741, 19.457], [3.336, 6.113, 19.581], [7.378, 4.342, 21.62], [2.261, 1.025, 19.52], [4.535, 9.577, 23.639], [8.726, 6.046, 19.746], [9.781, 9.585, 23.632], [8.631, 0.834, 23.203], [7.375, 0.835, 21.617], [1.438, 1.448, 17.743], [6.159, 6.106, 20.005], [10.104, 0.838, 21.819], [4.849, 0.828, 21.817], [3.489, 8.6, 18.479], [6.216, 4.468, 18.087], [4.854, 4.331, 21.826], [3.384, 7.826, 23.214], [8.754, 2.583, 19.563], [4.84, 6.024, 18.306], [8.632, 4.334, 23.206], [9.598, 9.313, 17.395], [5.966, 9.58, 22.106], [0.94, 2.598, 19.956], [6.261, 2.527, 19.892], [0.603, 7.874, 18.132], [2.128, 0.839, 21.629], [4.852, 7.828, 21.824], [8.651, 7.454, 17.626], [7.342, 6.086, 23.585], [0.639, 9.666, 16.138], [0.723, 6.085, 22.114], [5.971, 6.081, 22.111], [3.387, 4.328, 23.219], [10.205, 2.578, 17.944], [6.054, 5.472, 14.407], [6.057, 7.684, 17.905], [3.707, 4.139, 17.937], [2.811, 2.597, 15.062], [7.614, 2.635, 14.27], [6.414, 4.005, 12.734], [2.38, 4.76, 16.089], [7.281, 4.271, 15.972], [4.0, 6.331, 16.506], [9.824, 2.858, 13.794], [10.136, 2.625, 15.947], [8.973, 4.956, 14.5], [4.852, 9.663, 15.918], [6.528, 0.654, 17.854], [4.874, 7.373, 14.69], [2.552, 0.359, 16.057], [10.13, 7.276, 13.757], [4.98, 2.28, 13.432], [1.881, 10.171, 13.792], [10.151, 9.397, 14.155], [6.634, 0.768, 15.324], [8.469, 9.694, 15.703], [8.68, 4.066, 11.824]]}, "notes_on_the_results": {"known_limit": "Where our DFT code holds a lanthanide's 4f shell in the core, it uses pslibrary's PAW files with an added f projector. That projector was set by agreement with VASP, so a repeat in VASP isn't wholly independent. "}, "run_times": ["melt and quench of 2 cells with the learned potential PET-MAD, 64 runs (164 atoms): 2,916 to 4,838 s each on 4 vCPUs (AMD EPYC, Intel Xeon).", "r²SCAN relaxation in our DFT code, 128 runs (164 atoms): 154 to 1,115 s each on 16 vCPUs (AMD EPYC, Intel Xeon).", "HSE06 single point in our DFT code, 4 runs (164 atoms): 474 to 1,267 s each on 16 vCPUs (AMD EPYC, Intel Xeon)."]}